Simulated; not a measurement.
{"formula": "Ni3Sb2Te2", "space_group": "C2/m", "property": "relaxed structure and formation energy", "method": {"name": "r²SCAN", "program": "dft", "known_error": "On compounds other than oxides and halides in our tests, it missed measured formation enthalpies by 0.06 eV per atom and volumes by 1.6% on average. Its competing phases and elements may have used any of our builds. Put on one zero, their energies agreed within 0.13 meV per atom in nine of ten, but about one magnetic run in fifty ended in another state."}, "notes": ["A learned potential took the relaxation's first steps, and DFT finished it. No distortion of lower symmetry was looked for, except any that an order of spins or orbitals brings, so the crystal may be unstable against one.", "The values with spin–orbit coupling rest on a further run, with no atom moved. All the others leave it out.", "The hull is built from a list of measured and predicted phases of these elements, in the same method. Most of those were relaxed by a learned potential and then loosely by DFT, which in a few left the potential's cell as it was.", "In our tests the cohesive energies of 22 transition metals missed by 0.4 eV per atom on average, and a compound carries its elements' errors in proportion.", "The states at the Fermi level are averaged over about 0.1 eV.", "A label such as Ni1 counts that element's sites, in the structure's order.", "The formation energy is relative to ferromagnetic fcc Ni, rhombohedral Sb and trigonal Te."], "caution": "Some of these results are doubtful; see the notes after them.", "structure": {"cell": {"a": 12.256, "b": 3.952, "c": 6.72, "beta": 122.25}, "sites": [["Ni", "2a", 0, 0, 0], ["Ni", "4i", 0.2565, 0, 0.2686], ["Sb", "4i", 0.3646, 0, 0.025], ["Te", "4i", 0.1218, 0, 0.4633]], "relaxed_in": "r²SCAN", "before_relaxation": {"source": "a calculated one from the Alexandria database", "space_group": "C2/m", "cell": {"a": 12.307, "b": 3.983, "c": 6.777, "beta": 122.61}, "sites": [["Ni", "2a", 0, 0, 0], ["Ni", "4i", 0.2561, 0, 0.2676], ["Sb", "4i", 0.3663, 0, 0.0292], ["Te", "4i", 0.121, 0, 0.463]]}}, "values": {"formation_energy_eV_per_atom": -0.206, "energy_above_hull_meV_per_atom": 61, "cohesive_energy_eV_per_atom": 3.58, "band_gap_eV": 0.0, "states_at_fermi_level_per_eV_per_atom": 0.55, "unenhanced_sommerfeld_coefficient_mJ_per_K2_per_mol_of_atoms": 1.3, "density_g_per_cm3": 8.14, "volume_Å3_per_atom": 19.66, "magnetic_order": "none", "formation_energy_with_spin_orbit_eV_per_atom": -0.202, "band_gap_with_spin_orbit_eV": 0.0, "states_at_fermi_level_with_spin_orbit_per_eV_per_atom": 0.55, "dimensions_of_bonding": 3, "is_polar": false, "nearest_neighbours_Å": {"Ni–Te": 2.55, "Ni–Sb": 2.6}, "neighbours": {"Ni1": "2 Te at 2.64 Å, 4 Sb at 2.64 Å and 2 Ni at 2.66 Å", "Ni2": "3 Te (2 at 2.55 and 1 at 2.60 Å), 3 Sb (1 at 2.60 and 2 at 2.62 Å) and 1 Ni at 2.66 Å", "Sb": "5 Ni (1 at 2.60, 2 at 2.62 and 2 at 2.64 Å), 3 Sb (2 at 3.30 and 1 at 3.51 Å) and 3 Te (1 at 3.33 and 2 at 3.55 Å) [4 more Te at 3.89 to 3.91 Å]", "Te": "4 Ni (2 at 2.55, 1 at 2.60 and 1 at 2.64 Å) and 3 Sb (1 at 3.33 and 2 at 3.55 Å)"}, "lowest_mixture_of_other_formulas": [{"formula": "Ni2SbTe2", "space_group": "P6_3/mmc", "share_of_atoms": 0.714, "formation_energy_eV_per_atom": -0.272, "structure_is_from": "the Materials Project"}, {"formula": "NiSb", "space_group": "P6_3/mmc", "share_of_atoms": 0.286, "formation_energy_eV_per_atom": -0.255, "structure_is_from": "the Materials Project"}], "energy_above_that_mixture_meV_per_atom": 61}, "notes_on_the_results": {"notes": ["Through its 2 Te, Ni1 shares corners with 6 Ni (Ni–Te–Ni 61 to 126°) and 6 Sb. Through its 3 Te, Ni2 shares edges with 2 Ni and 1 Sb, and corners with 5 Ni (Ni–Te–Ni 61 to 126°) and 7 Sb. Through its 3 Te, Sb shares an edge with 1 Ni, and corners with 10 Ni and 6 Sb (Sb–Te–Sb 68 to 143°).", "Another structure of this formula, one from the Materials Project in space group Cm, lies 2 meV per atom below the crystal, which counts as a tie, and has nearly the same volume.", "No lower state came from starting with parallel or opposed spins."]}, "run_times": {"relaxation_and_ground_state": ["The learned potential PET-OMat, first guess at the structure, which DFT may not use (7 atoms): 8 s on 4 vCPUs (Intel Xeon).", "r²SCAN single point, 10 runs (7 atoms): from 16 s (240 k-points, light settings) to 58 s (240 k-points, spin-polarised, light settings) on 4 vCPUs (Intel Xeon), summing to 4.7 min.", "r²SCAN single point, 4 runs: from 10 s (14 atoms, 120 k-points, spin-polarised, light settings) to 16 s (14 atoms, 135 k-points, spin-polarised, light settings) on 16 vCPUs (Intel Xeon), summing to 55 s.", "r²SCAN relaxation, 2 runs (7 atoms): 17 s (675 k-points, 4 steps) and 21 s (288 k-points, 6 steps) on 16 vCPUs (Intel Xeon).", "r²SCAN single point with band energies (7 atoms, 320 k-points, bands at 482 k-points): 17 s on 16 vCPUs (Intel Xeon).", "r²SCAN single point with density of states (7 atoms, 135 k-points, 1,080-point k-mesh for the density of states): 13 s on 16 vCPUs (Intel Xeon).", "r²SCAN+SOC single point with density of states (7 atoms, 135 k-points, 1,080-point k-mesh for the density of states): 40 s on 16 vCPUs (Intel Xeon).", "Together these used 63 vCPU-minutes."]}}